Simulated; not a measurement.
{"formula": "CdInPS", "space_group": "R3m", "property": "large polarons", "method": {"name": "r²SCAN+rVV10, by Fröhlich's model and Feynman's solution of it, from the band masses, the Born charges and the vibrations at Γ, with the response to a field in r²SCAN", "program": "dft", "known_error": "In our tests on six simple semiconductors and halides, the electrons' coupling lay within 20% of the value that follows from measurements in five (listed by Devreese, arXiv:cond-mat/0004497) and was half of it in CuCl (whose measured phonon we took from memory), and holes, edges of d or f bands and compounds of Pb, Bi or Po weren't tested."}, "notes": ["Spin–orbit coupling is left out. Where an edge is made of the levels of In, other than s levels, it can change that carrier's mass severalfold, and the other values change with the mass.", "Masses are in electron masses, at the polar phonons' energy from each band edge, and α is the Fröhlich coupling. The model leaves out short-range forces, which can trap a carrier whatever its α.", "The remaining notes are on the crystal's structure and ground state.", "The gap in r²SCAN+rVV10 is typically 20 to 30% too narrow, by our tests."], "caution": "Some of these results are doubtful; see the notes after them.", "structure": {"cell": {"a": 4.148, "c": 20.371}, "sites": [["Cd", "3a", 0, 0, 0], ["In", "3a", 0, 0, 0.4966], ["P", "3a", 0, 0, 0.1242], ["S", "3a", 0, 0, 0.6208]], "relaxed_in": "r²SCAN+rVV10", "starting_structure": "a calculated one, made by putting other elements into a structure from the Materials Project or the Crystallography Open Database and relaxing it with the learned potential PET-OMat"}, "values": {"electron_frohlich_coupling": 0.264, "electron_polaron_binding_meV": 10, "electron_polaron_mass_m_e": 0.11, "hole_frohlich_coupling": 0.556, "hole_polaron_binding_meV": 22, "hole_polaron_mass_m_e": 0.55, "mean_longitudinal_polar_phonon_meV": 38}, "ground_state": {"method": "r²SCAN+rVV10", "program": "dft", "energy_above_hull_meV_per_atom": 12, "magnetic_order": "none"}, "notes_on_the_results": {"notes": ["ε∞ is 7.39 and ε₀ is 10.7, and 1/ε∞ − 1/ε₀, as a mean over directions, is 0.0423. The longitudinal polar modes that screen most lie between 30 and 43 meV.", "Electrons, at Γ: the conductivity mass is 0.11, and α uses ⟨√m⟩² = 0.11. Summed over the polar modes, α is 0.26, and with a mean phonon of 38 meV the length √(ħ/2mω) is 30.2 Å. The polaron is bound by 10.1 meV, and its mass is 0.11.", "Holes, at Γ: the conductivity mass is 0.49, and α uses ⟨√m⟩² = 0.48, over 2 bands. Summed over the polar modes, α is 0.56, and with a mean phonon of 38 meV the length √(ħ/2mω) is 14.4 Å. The polaron is bound by 21.5 meV, and its mass is 0.55. With the band's anisotropy, the coupling is taken to add to the polaron's mass as α = 0.64 would in a round band. By direction and band, the masses run from about 0.086 to 3.2 or more, so one mass stands for them only roughly.", "With so narrow a calculated gap, ε∞ and a light band's mass can be far off, and the polarons' values with them."]}, "run_times": {"this_property": ["r²SCAN+rVV10 finite-difference Γ-point phonons with their ground state (4 atoms, 256 k-points): 16 s on 16 vCPUs (AMD EPYC).", "r²SCAN DFPT permittivity and Born charges with their ground state (4 atoms, 256 k-points, 864-point k-mesh for the density and further k-points of its own for the field's response): 66 s on 4 vCPUs (AMD EPYC).", "r²SCAN+rVV10 single point with band energies (4 atoms, 108 k-points, bands at 56 k-points): 7 s on 4 vCPUs (AMD EPYC).", "Together these used 9.1 vCPU-minutes."]}}